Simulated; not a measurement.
{"formula": "Y6Fe2Zn", "space_group": "Immm", "property": "altermagnetism and spin splitting", "method": {"name": "r²SCAN", "program": "dft", "known_error": "Its classing of a given order agreed with a second analysis for all 137 antiferromagnets in our tests, so it is as sure as the calculated order and structure."}, "notes": ["These values belong to the calculated collinear order, which may well not be the real one, and another order would have others.", "The remaining notes are on the crystal's structure and ground state.", "r²SCAN puts the magnetic metals Cr, Fe and Co too low in energy beside many of their compounds, so one that has been made can seem unstable, most of all where that element is among its competing phases.", "r²SCAN can give a metal moments that are too large, or that the real one lacks, and can choose the wrong order."], "caution": "The crystal's structure or ground state is in some doubt; see the notes after the results.", "structure": {"cell": {"a": 9.58, "b": 9.543, "c": 10.047}, "sites": [["Y", "8l", 0, 0.303, 0.2379], ["Y", "8m", 0.202, 0, 0.1821], ["Y", "8n", 0.2751, 0.3187, 0], ["Fe", "4g", 0, 0.1217, 0], ["Fe", "4i", 0, 0, 0.3908], ["Zn", "2b", 0, 0.5, 0.5], ["Zn", "2d", 0.5, 0, 0.5]], "relaxed_in": "r²SCAN", "starting_structure": "a calculated one from the Alexandria database"}, "values": {"is_altermagnet": false, "largest_spin_moment_within_a_sphere_μB": 2.41}, "ground_state": {"method": "r²SCAN", "program": "dft", "energy_above_hull_meV_per_atom": 69, "magnetic_order": "antiferromagnetic", "kind_of_order_is_decided_in_this_method": false}, "notes_on_the_results": {"notes": ["In the calculated order, spins are parallel out to 4.09 Å, and opposed in all of the Fe1–Fe2 pairs at 6.10 Å and in none at 6.23 Å. An element's sites are numbered as they come in the structure. The real crystal's pattern can be another.", "It isn't an altermagnet, since a translation takes one spin's atoms to the other's, which makes the two spins' bands the same at every k-point. None of the orders that were searched is one.", "The remaining notes are on the crystal's structure and ground state.", "The magnetic order is undecided, since the lowest states are too close to rank with confidence.", "Against the structure on which the magnetic orders were first compared, the lowest one's relaxation strains the crystal by up to 1.1%."]}}